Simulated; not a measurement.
{"formula": "Ba3NdRu2O9", "space_group": "P6_3/mmc", "property": "Mössbauer parameters", "of": {"nucleus": "99Ru"}, "method": {"name": "r²SCAN", "program": "our DFT code", "known_error": "In our tests its isomer shifts missed 11 measured ones by 0.06 mm/s on average, of a range of 1.9."}, "notes": ["The parameters are for atoms at rest. Velocities are for the γ ray of 89.4 keV. The coupling is eQVzz, for the excited level's tabulated quadrupole moment Q of +231 mb (Stone, IAEA, INDC(NDS)-0833, 2021).", "The hyperfine field rests on the calculated magnetic order, leaves out its orbital and dipolar parts, which can be as large, and isn't given as a value. In our tests on two oxides, with parallel spins, it was 0.9 and 2.9 times the measured one.", "The isomer shift is against Ru metal, from the density at the nucleus by a straight line that is fitted to the measured shifts of 11 sites. Four of those are complex ions, which we calculated in salts of our own choice. We haven't compared this nucleus's calculated couplings with measured ones. Any hyperfine field from the 4f moments of Nd is left out.", "The gradients are those of the magnetic state, whose order, uneven filling of the orbitals or slight distortion can give a site a gradient or an asymmetry that the structure's symmetry forbids.", "The gradient at Ru depends on how its open d shell is filled, which spin–orbit coupling, left out here, can change. In our tests on four salts of Fe with nearly degenerate d orbitals, the splittings were mostly 1.6 to 3 times too large.", "The remaining notes are on the crystal's structure and ground state.", "Nd is calculated as trivalent, with its 4f electrons held in the core, so their moment and levels are left out. Its PAW file is pslibrary's, regenerated with an added f projector that was set by agreement with VASP.", "r²SCAN can choose the wrong magnetic order, or give one to a crystal that really has none."], "caution": "The crystal's structure or ground state is in some doubt; see the notes after the results.", "values": {"sites": {"Ru": {"isomer_shift_mm_per_s": -0.06, "quadrupole_coupling_mm_per_s": -0.77, "Vzz_1e21_V_per_m2": -9.94, "asymmetry": 0.08, "Vzz_axis": "along c", "contact_hyperfine_field_T": null}}}, "structure": {"cell": {"a": 5.954, "c": 14.896}, "sites": [["Ba", "2b", 0, 0, 0.25], ["Ba", "4f", "1/3", "2/3", 0.1075], ["Nd", "2a", 0, 0, 0], ["Ru", "4f", "1/3", "2/3", 0.6642], ["O", "6h", 0.5106, 0.0212, 0.25], ["O", "12k", 0.1775, 0.355, 0.594]], "relaxed_in": "r²SCAN", "starting_structure": "a measured one from the Crystallography Open Database"}, "ground_state": {"method": "r²SCAN", "program": "our DFT code", "energy_above_hull_meV_per_atom": 0, "magnetic_order_without_4f_moments": "antiferromagnetic"}, "notes_on_the_results": {"notes": ["At Ru the calculation gives a contact hyperfine field of size 43.4 T.", "By Löwdin's projections, Ru's d orbitals hold 6.10 electrons, and dxy + dx²−y² − (dxz + dyz)/2 − dz² is −0.26, with z along the axis of Vzz. These counts move charge from anions to cations, so they compare only between sites with like neighbours, and to about 0.03 electron. A positive imbalance makes Vzz more positive, but uneven p orbitals, which aren't counted, often outweigh it.", "The remaining notes are on the crystal's structure and ground state.", "Without a U, the gap in r²SCAN of a compound with moments on an open d shell can be several times too narrow.", "The ground state leaves out spin–orbit coupling, which is strong on Ru, and can change or remove the moments, and with them the order and any gap."]}, "run_times": {"this_property": ["Our DFT code, r²SCAN single point with electric field gradients (60 atoms, 72 k-points, spin-polarised): 2.6 min on 16 vCPUs (AMD EPYC).", "Our DFT code, r²SCAN single point (60 atoms, 72 k-points, spin-polarised): 3.8 min on 16 vCPUs (AMD EPYC).", "Together these used 1.7 vCPU-hours."]}}